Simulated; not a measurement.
{"formula": "Na2N2O3·H2O", "space_group": "Pbcm", "property": "refractive index and optical absorption", "method": {"name": "r²SCAN by independent particles, moved to HSE06's gap, without excitons, local fields, phonons or spin–orbit coupling", "program": "dft", "known_error": "In our tests on 54 crystals with direct gaps over 1.2 eV, it missed the refractive index measured below the gap by 3% on average, while Abbe numbers were about a quarter too high, and absorption near the edge was often only half the measured."}, "notes": ["Local fields, which are strong in a molecule or a molecular ion, would lower the index most along its bonds, and can halve the birefringence.", "The remaining notes are on the crystal's structure and ground state.", "The gap in r²SCAN is typically 20 to 30% too narrow, by our tests."], "structure": {"cell": {"a": 6.312, "b": 9.654, "c": 6.644}, "sites": [["Na", "4a", 0, 0, 0], ["Na", "4c", 0.3311, 0.25, 0], ["N", "4d", 0.3861, 0.5244, 0.25], ["N", "4d", 0.4266, 0.973, 0.25], ["H", "8e", 0.1765, 0.7229, 0.6052], ["O", "4c", 0.9241, 0.25, 0], ["O", "4d", 0.2353, 0.4275, 0.25], ["O", "4d", 0.2641, 0.0574, 0.25], ["O", "4d", 0.3924, 0.8392, 0.25]], "relaxed_in": "r²SCAN", "starting_structure": "a measured one from the Crystallography Open Database"}, "values": {"refractive_index_at_long_wavelengths": 1.63, "electronic_permittivity": 2.65, "refractive_index_at_589_nm": 1.66, "refractive_index_at_589_nm_by_polarisation": {"along a": 1.91, "along b": 1.61, "along c": 1.44}, "birefringence_at_long_wavelengths": 0.404, "birefringence_at_589_nm": 0.468, "abbe_number": 23, "onset_of_direct_absorption_at_1_per_μm_eV": 4.56, "onset_above_band_gap_eV": 0.12, "onset_of_direct_absorption_at_10_per_μm_eV": 4.77, "direct_absorption_at_589_nm_per_μm": 0, "efficiency_of_an_ideal_solar_cell_0.5_μm_thick_by_direct_absorption_percent": 0.0}, "ground_state": {"method": "r²SCAN", "program": "dft", "energy_above_hull_meV_per_atom": 152, "magnetic_order": "none"}, "notes_on_the_results": {"notes": ["Every transition is moved up by 1.09 eV, which makes the least direct gap 4.51 eV, as in HSE06. The band gap in HSE06 is 4.44 eV, and without phonons nothing is absorbed between the two.", "The transition across r²SCAN's least direct gap, at Γ, is forbidden or nearly so: its Kane energy 2|p|²/m is under 0.01 eV. The first transition at that point whose mean Kane energy is 1 eV or more lies 0.50 eV higher.", "Some polarisation reaches 1 per μm at 4.54 eV, and at 4.69 eV all of them do, a spread of 0.15 eV. By axis, it is first reached at 4.56 eV along a, 4.69 eV along b and 4.54 eV along c.", "Up to 12 eV, the mean ε₂, smoothed by 0.1 eV, has peaks of 8.2 at 5.0 eV, 2.1 at 7.3 eV and 1.4 at 10.5 eV.", "The onsets share the error of HSE06's gap. In our tests on crystals other than halides to which it gave 4 to 6 eV, HSE06 missed 14 measured band gaps by 0.4 eV on average, nearly always too narrow, and 28 edges of absorption by as much, either way."]}, "run_times": {"this_property": ["HSE06 single point with band energies (40 atoms, 18 k-points, bands at 7 k-points): 34 s on 16 vCPUs (AMD EPYC).", "r²SCAN single point with independent-particle optics (40 atoms, 36 k-points, 18-point k-mesh for the optics, 206 bands, k·p interpolation between the k-points): 62 s on 4 vCPUs (AMD EPYC).", "r²SCAN single point with independent-particle optics (40 atoms, 36 k-points, 1 k-point for the optics, 57 empty bands): 31 s on 4 vCPUs (AMD EPYC).", "Together these used 15 vCPU-minutes."]}}